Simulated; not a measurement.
{"formula": "MgTiN2", "space_group": "Pnma", "property": "refractive index and optical absorption", "method": {"name": "r²SCAN by independent particles, moved to HSE06's gap, without excitons, local fields, phonons or spin–orbit coupling", "program": "dft", "known_error": "In our tests on 54 crystals with direct gaps over 1.2 eV, it missed the refractive index measured below the gap by 3% on average, while Abbe numbers were about a quarter too high, and absorption near the edge was often only half the measured."}, "notes": ["The onsets share the error of HSE06's gap. In our tests on 150 semiconductors to which it gave 1 to 4 eV, HSE06 missed the measured gap by 0.3 eV on average, and was up to about 1 eV too narrow in ionic ones."], "caution": "Some of these results are doubtful; see the notes after them.", "structure": {"cell": {"a": 6.073, "b": 4.258, "c": 7.077}, "sites": [["Mg", "4c", 0.0839, 0.25, 0.1198], ["Ti", "4c", 0.0772, 0.25, 0.6282], ["N", "4c", 0.4031, 0.25, 0.64], ["N", "4c", 0.4294, 0.25, 0.1117]], "relaxed_in": "r²SCAN", "starting_structure": "a calculated one from the Materials Project"}, "values": {"refractive_index_at_long_wavelengths": 2.64, "electronic_permittivity": 6.97, "refractive_index_at_589_nm": 2.92, "refractive_index_at_589_nm_by_polarisation": {"along a": 2.79, "along b": 3.04, "along c": 2.92}, "birefringence_at_long_wavelengths": 0.127, "birefringence_at_589_nm": 0.254, "abbe_number": null, "onset_of_direct_absorption_at_1_per_μm_eV": 2.08, "onset_above_band_gap_eV": 0.43, "onset_of_direct_absorption_at_10_per_μm_eV": 2.82, "direct_absorption_at_589_nm_per_μm": 1.1, "efficiency_of_an_ideal_solar_cell_0.5_μm_thick_by_direct_absorption_percent": 15.9}, "ground_state": {"method": "r²SCAN", "program": "dft", "energy_above_hull_meV_per_atom": 36, "magnetic_order": "none"}, "notes_on_the_results": {"notes": ["Every transition is moved up by 0.72 eV, which makes the least direct gap 1.65 eV, as in HSE06. That is also its band gap.", "The transition across r²SCAN's least direct gap, at Γ, is forbidden or nearly so: its Kane energy 2|p|²/m is under 0.01 eV. The first transition at that point whose mean Kane energy is 1 eV or more lies 1.04 eV higher.", "Direct absorption that is under 1 per μm, but can still matter in a thick piece, begins at the least direct gap of 1.65 eV.", "Some polarisation reaches 1 per μm at 2.02 eV, and at 2.60 eV all of them do, a spread of 0.57 eV. By axis, it is first reached at 2.60 eV along a, 2.45 eV along b and 2.02 eV along c.", "Up to 9 eV, the mean ε₂, smoothed, has a peak of 8.7 at 5.2 eV.", "Light of 589 nm lies above the direct gap, so the index there is the real part of a complex one, which we haven't tested and which can change fast with the wavelength. The mean index rises by 0.2482 from 656 to 486 nm, for an Abbe number of 7.7, which doesn't count, since the crystal absorbs at or near those wavelengths.", "Sunlight (AM1.5G) offers 24.0 mA/cm² above the band gap of 1.65 eV, of which a film 500 nm thick on a mirror, with no reflection at its front, absorbs 13.0. With only the radiative loss of a perfect absorber with that gap, a film's efficiency would be 15.9%.", "The remaining notes are on the crystal's structure and ground state.", "The crystal lies 36 meV per atom above another structure of this formula, one from the Materials Project in space group R-3m.", "At its size, the gap in r²SCAN is typically 20 to 40% too narrow, by our tests, and can be under half the real one."]}, "run_times": {"this_property": ["HSE06 single point with band energies (16 atoms, 108 k-points, bands at 2 k-points): 38 s on 16 vCPUs (AMD EPYC).", "r²SCAN single point with independent-particle optics, 2 runs (16 atoms, 200 k-points): 20 s (1 k-point for the optics, 41 empty bands) and 7.3 min (63 empty bands) on 4 vCPUs (AMD EPYC).", "Together these used 41 vCPU-minutes."]}}